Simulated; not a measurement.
{"formula": "Am6TeO12", "space_group": "R-3", "property": "orbital make-up of the electronic states", "method": {"name": "r²SCAN, with Löwdin's projections of the states", "program": "our DFT code", "known_error": "In our tests on 61 crystals, our DFT code and VASP agreed within 0.05 eV on a centre and 1 point on a share nine times in ten, but another choice of orbitals often changes a share by 10 to 60% of itself, and typically moves a centre by 0.1 eV, or by 0.3 for an early metal's d and 0.7 for a metal's p."}, "notes": ["Our DFT code projects the states on free atoms' orbitals, made orthogonal by Löwdin's method, and our own script averages over energy, so counts and shares are approximate.", "A shell's centre is the mean energy of the middle 80% of its filled states, over all its element's atoms, and its marks are the means around their 10% and 90% points. Its count includes its share of the bonds, so a formally empty shell has one too.", "What a shell has below the lowest energy that is counted, as in the 2s bands of N, O and F, is left out, so its count can be short.", "Energies are from the valence-band top, and states are counted down to −12 eV, or −17 for Te 5s. A shell may have gaps between its marks, so its centre is a mean and needn't be a level. Weight in a distant band can pull a mark far out, and the centre too.", "In reality the 5f states of Am are much changed by spin–orbit coupling and by correlation, which are left out, so their figures are only a rough guide.", "The shares of the highest filled and the lowest empty state are means over any states that are degenerate with them. Those within 0.3 eV can differ, since a flatter band nearby can outweigh that state.", "The rest of the states lies in shells that aren't named, such as most elements' outer s, or in no orbital, as between the atoms. Most metals' empty p shells aren't projected on, so their neighbours' counts and shares take in part of that weight.", "The d shell of Am is wide enough to take in part of the neighbours' states, so its weight in the filled states can be too high.", "These states are calculated without spin–orbit coupling, which would split Te 5p.", "The remaining notes are on the crystal's structure and ground state.", "Nearly all the compounds of Am from which the hull is built are copies of like elements' compounds, so a missing competing phase is likelier than usual.", "A partly filled 5f shell has several states in r²SCAN, and a calculation can end in one that is up to 0.1 eV per atom above the lowest, with another gap and another ranking of the magnetic orders. In our tests against measurement, r²SCAN bound trivalent americium too weakly, by about 0.8 eV for each Am atom, and tetravalent by 0.4. So it can make americium divalent where it really isn't.", "The ground state's moments on americium are the spins alone, without the orbital moments that spin–orbit coupling brings. In trivalent americium, the usual kind, the orbital moment cancels the spin, so americium may really have no moment.", "r²SCAN puts the filled 5f levels of americium too high and the empty ones too low, so the real gap may be much wider than r²SCAN's, as it was by 1.5 to 2 eV in our tests of three dioxides.", "The ground state's two gaps alone don't show whether spin–orbit coupling has inverted the bands.", "r²SCAN can choose the wrong magnetic order, or give one to a crystal that really has none."], "structure": {"cell": {"a": 10.043, "c": 9.704}, "sites": [["Am", "18f", 0.0469, 0.2562, 0.6508], ["Te", "3a", 0, 0, 0], ["O", "18f", 0.032, 0.2265, 0.4019], ["O", "18f", 0.0433, 0.1824, 0.8921]], "relaxed_in": "r²SCAN", "starting_structure": "a guess, made by putting other elements into another crystal's structure, with its cell estimated from like compounds, by learned potentials and a fit to DFT's volumes"}, "values": {"filled_shells": {"Am 6d": {"electrons_per_atom": 1.1, "centre_eV": -4.81, "lower_mark_eV": -6.3, "upper_mark_eV": -3.0}, "Am 5f": {"electrons_per_atom": 6.3, "centre_eV": -0.89, "lower_mark_eV": -2.7, "upper_mark_eV": -0.3}, "Te 5s": {"electrons_per_atom": 0.8, "centre_eV": -11.53, "lower_mark_eV": -11.7, "upper_mark_eV": -8.2}, "Te 5p": {"electrons_per_atom": 1.3, "centre_eV": -7.56, "lower_mark_eV": -7.8, "upper_mark_eV": -7.0}, "O 2p": {"electrons_per_atom": 4.8, "centre_eV": -4.43, "lower_mark_eV": -6.4, "upper_mark_eV": -3.2}}, "shares_within_0.3_eV_of_the_valence_band_top_percent": {"Am 5f": 85, "O 2p": 11, "Am 6d": 2, "the rest": 2}, "shares_within_0.3_eV_of_the_conduction_band_bottom_percent": {"Am 5f": 83, "O 2p": 7, "Am 6d": 7, "Te 5s": 1, "the rest": 3}, "shares_of_the_highest_filled_state_percent": {"Am 5f": 77, "O 2p": 20, "Am 6d": 1, "the rest": 2}, "shares_of_the_lowest_empty_state_percent": {"Am 5f": 83, "Am 6d": 9, "O 2p": 5, "Te 5s": 1, "the rest": 2}, "other_spins_edge_below_the_valence_band_top_eV": 3.0, "other_spins_edge_above_the_conduction_band_bottom_eV": 0.74, "top_and_bottom_have_opposite_spins": false}, "ground_state": {"method": "r²SCAN", "program": "our DFT code", "energy_above_hull_meV_per_atom": 35, "magnetic_order": "ferromagnetic"}, "run_times": {"this_property": ["Our DFT code, r²SCAN single point with density of states (19 atoms, 6×6×6 k-mesh, 9×9×9 k-mesh for the density of states, spin-polarised): 2.9 min on 16 vCPUs (Intel Xeon)."]}}